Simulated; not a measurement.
{"formula": "IrSbP", "space_group": "P2_1/c", "property": "Seebeck coefficient against doping and temperature", "of": {"carriers": "holes"}, "method": {"name": "Boltzmann equation at a constant relaxation time, on HSE06's bands with spin–orbit coupling, as our own script fitted them to its levels and r²SCAN's", "program": "The DFT code and BoltzTraP2 26.3.1", "known_error": "In our only tests with gaps over 1 eV in r²SCAN, on three oxides and TiCoSb, whose gaps reach 2.2 eV, it fell short of all 14 measured coefficients, typically by a third."}, "notes": ["BoltzTraP2 interpolated the bands from 571 k-points that symmetry leaves distinct, and misses further points near the edges by about 1 meV.", "Each mass is that of one parabolic band with as many holes and the same conductivity or Seebeck coefficient.", "The values without an axis are for grains of all orientations side by side. In so low a symmetry the axes are the conductivity's principal ones, which are found anew at each doping and temperature.", "While one sign of carrier conducts, the coefficient depends on how the relaxation time changes with energy, and not on its length. The second set of values has scattering in proportion to the density of states, which in doped crystals missed measurements by more, nearly always falling short, and sometimes had the wrong sign.", "Doping only moves the Fermi level in the static crystal's bands, which is crude at 10²¹ per cm³. Phonon drag and polarons are left out, and whether the crystal can be so doped or so heated isn't calculated."], "caution": "The crystal's structure or ground state is in some doubt; see the notes after the results.", "values": {"net_doping_per_cm3": [1e+18, 1e+19, 1e+20, 1e+21], "seebeck_coefficient_microvolt_per_K": {"300 K": [497, 306, 147, 46], "600 K": [621, 424, 237, 89], "900 K": [684, 488, 295, 126]}, "seebeck_coefficient_with_scattering_by_density_of_states_microvolt_per_K": {"300 K": [392, 206, 76, 11], "600 K": [521, 326, 151, 30], "900 K": [592, 396, 207, 55]}, "seebeck_coefficient_by_axis_microvolt_per_K": {"best conducting": {"300 K": [501, 309, 149, 47], "600 K": [623, 426, 239, 88], "900 K": [684, 488, 294, 122]}, "second": {"300 K": [487, 295, 136, 35], "600 K": [604, 407, 221, 79], "900 K": [669, 473, 281, 122]}, "third": {"300 K": [507, 318, 164, 58], "600 K": [646, 449, 262, 107], "900 K": [709, 515, 321, 148]}}, "conductivity_over_relaxation_time_1e18_per_ohm_m_s": {"300 K": [0.072, 0.71, 6.5, 51], "600 K": [0.061, 0.61, 5.8, 46], "900 K": [0.052, 0.52, 5.0, 41]}, "conductivity_over_relaxation_time_by_axis_1e18_per_ohm_m_s": {"best conducting": {"300 K": [0.12, 1.2, 11, 90], "600 K": [0.11, 1.0, 10, 81], "900 K": [0.09, 0.9, 8.8, 71]}, "second": {"300 K": [0.071, 0.69, 6.0, 36], "600 K": [0.054, 0.53, 4.9, 33], "900 K": [0.042, 0.42, 4.0, 30]}, "third": {"300 K": [0.025, 0.24, 2.4, 25], "600 K": [0.024, 0.24, 2.4, 24], "900 K": [0.024, 0.24, 2.3, 22]}}, "undoped_seebeck_coefficient_microvolt_per_K": {"900 K": 429}, "undoped_seebeck_coefficient_with_scattering_by_density_of_states_microvolt_per_K": {"900 K": 695}, "undoped_seebeck_coefficient_by_axis_microvolt_per_K": {"best conducting": {"900 K": 584}, "second": {"900 K": 404}, "third": {"900 K": 65}}, "undoped_conductivity_over_relaxation_time_1e18_per_ohm_m_s": {"900 K": 0.0035}, "undoped_conductivity_over_relaxation_time_by_axis_1e18_per_ohm_m_s": {"best conducting": {"900 K": 0.0054}, "second": {"900 K": 0.0028}, "third": {"900 K": 0.0021}}, "undoped_carriers_of_each_sign_per_cm3": {"900 K": 4.9e+16}, "fermi_level_below_the_valence_band_top_eV": {"300 K": [-0.07, -0.01, 0.07, 0.24], "600 K": [-0.23, -0.11, 0.03, 0.23], "900 K": [-0.41, -0.23, -0.04, 0.2]}, "conductivity_mass_in_electron_masses": {"300 K": [0.39, 0.4, 0.44, 0.56], "600 K": [0.46, 0.46, 0.48, 0.61], "900 K": [0.54, 0.54, 0.56, 0.69]}, "seebeck_mass_in_electron_masses": {"300 K": [1.0, 1.1, 1.3, 1.5], "600 K": [1.3, 1.4, 1.4, 1.6], "900 K": [1.5, 1.5, 1.5, 1.6]}, "highest_power_factor_over_relaxation_time_1e10_W_per_m_K2_s": {"300 K": 16, "600 K": 43, "900 K": 68}, "doping_at_that_power_factor_per_cm3": {"300 K": 3e+20, "600 K": 4e+20, "900 K": 6e+20}, "seebeck_coefficient_at_that_power_factor_microvolt_per_K": {"300 K": 95, "600 K": 140, "900 K": 156}, "with_a_coefficient_of_at_least_100_microvolt_per_K": {"highest_power_factor_over_relaxation_time_1e10_W_per_m_K2_s": {"300 K": 16}, "doping_at_that_power_factor_per_cm3": {"300 K": 3e+20}, "seebeck_coefficient_at_that_power_factor_microvolt_per_K": {"300 K": 100}}, "gap_of_these_bands_eV": 1.39}, "structure": {"cell": {"a": 6.246, "b": 6.19, "c": 6.265, "beta": 112.44}, "sites": [["Ir", "4e", 0.2058, 0.0168, 0.2018], ["Sb", "4e", 0.3434, 0.623, 0.1372], ["P", "4e", 0.1487, 0.136, 0.8254]], "relaxed_in": "r²SCAN", "starting_structure": "a calculated one from the Alexandria database"}, "ground_state": {"method": "r²SCAN", "program": "dft", "energy_above_hull_meV_per_atom": 0, "magnetic_order": "none"}, "notes_on_the_results": {"notes": ["The bands are r²SCAN's, corrected by a fit to HSE06's own levels at 39 k-points. Near the edges the fit misses a point that is left out of it by about 6 meV, on average.", "The bands have a gap of 1.39 eV, against a gap of 1.05 eV in r²SCAN with spin–orbit coupling.", "Within 0.3 eV of their top, the valence bands have maxima at a point near k = (0.42, 0.5, −0.56) (2 valleys), at a point near k = (0.42, 0, −0.35) (2 valleys, 0.03 eV lower), at the zone-boundary point k = (0.5, 0.5, −0.5) (one valley, 0.11 eV lower) and at the zone-boundary point k = (0.5, 0, 0) (one valley, 0.19 eV lower). Here k is in the reciprocal axes of the conventional cell. Valleys with a barrier of under 15 meV between them count as one.", "The undoped values hang on the gap, and the coefficient above all on the assumption that electrons and holes have the same relaxation time. At 900 K they hold only for a perfect crystal, since a real one's defects can outnumber so few carriers. At 300 and 600 K the gap is too wide for the sums to give them.", "The highest power factor is sought among the dopings of 10¹⁷ to 10²¹ per cm³ that give the coefficient the carriers' own sign, and leave the Fermi level within 0.5 eV of the gap. At 300 K its coefficient is under 100 μV/K in size, so the carriers' own conduction of heat would leave a poor thermoelectric.", "The remaining notes are on the crystal's structure and ground state.", "Without spin–orbit coupling, a narrow gap in r²SCAN of a compound of Sb, Te, Hg or Tl can be too wide as well as too narrow."]}, "run_times": {"this_property": ["r²SCAN+SOC single point with band energies, 10 runs (12 atoms, 48 k-points): from 9 s (bands at 9 k-points) to 42 s (bands at 92 k-points) on 16 vCPUs (AMD EPYC), summing to 4.7 min.", "Gaussian-process model of a hybrid's correction to the bands, 3 runs: 2 s each on 4 vCPUs (Intel Xeon), summing to 6 s.", "HSE06+SOC single point with band energies, 2 runs (12 atoms, 20 k-points, light settings): 96 s (bands at 12 k-points) and 2.1 min (bands at 18 k-points) on 16 vCPUs (AMD EPYC).", "BoltzTraP2, band interpolation and Boltzmann transport (12 atoms, 10 bands, 571 irreducible k-points): 7 s on 4 vCPUs (Intel Xeon).", "BoltzTraP2, band interpolation and search for valleys (12 atoms, 10 bands, 571 irreducible k-points): 4 s on 4 vCPUs (Intel Xeon).", "Together these used 2.3 vCPU-hours."]}}